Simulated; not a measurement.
{"formula": "Rb2AgCmBr6", "space_group": "Fm-3m", "property": "refractive index and optical absorption", "method": {"name": "r²SCAN+rVV10 by independent particles, moved to HSE06's gap, without excitons, local fields, phonons or spin–orbit coupling", "program": "dft", "known_error": "We have no test on magnets, and in our tests on 54 other crystals with direct gaps over 1.2 eV, it missed the refractive index measured below the gap by 3% on average."}, "notes": ["In a magnet one shift for all transitions is crude, and those within an ion's own shell, which colour many such crystals, are missing. If p, d or f levels of Cm form a band edge, spin–orbit coupling mixes them, which can brighten a weak or forbidden transition, though not one that parity forbids. r²SCAN+rVV10 misplaces the f levels of Cm, so the transitions from or to them are unreliable.", "Spin–orbit coupling, which is left out, narrows the band gap by an estimated 0.22 eV, and may move the onsets by as much.", "The onsets share the error of HSE06's gap. We have no test on such magnets, and in our tests on four magnetic dioxides of actinides HSE06 missed the measured gap by 0.3 eV on average.", "The remaining notes are on the crystal's structure and ground state.", "Nearly all the compounds of Cm from which the hull is built are copies of like elements' compounds, so a missing competing phase is likelier than usual.", "The gap of a halide in r²SCAN+rVV10 is typically 25 to 35% too narrow, by our tests.", "With spin–orbit coupling a gap in r²SCAN+rVV10 is usually too narrow, so it needn't be nearer the real one than the gap without.", "r²SCAN+rVV10 can choose the wrong magnetic order, or give one to a crystal that really has none."], "caution": "Some of these results are doubtful; see the notes after them.", "values": {"refractive_index_at_long_wavelengths": 1.77, "electronic_permittivity": 3.13, "refractive_index_at_589_nm": 1.8, "abbe_number": 36, "onset_of_direct_absorption_at_1_per_μm_eV": 5.02, "onset_above_band_gap_eV": 0.98, "onset_of_direct_absorption_at_10_per_μm_eV": 5.89, "direct_absorption_at_589_nm_per_μm": 0, "efficiency_of_an_ideal_solar_cell_0.5_μm_thick_by_direct_absorption_percent": 0.0}, "structure": {"cell": {"a": 11.208}, "sites": [["Rb", "8c", 0.25, 0.25, 0.25], ["Ag", "4a", 0, 0, 0], ["Cm", "4b", 0.5, 0.5, 0.5], ["Br", "24e", 0.2486, 0, 0]], "relaxed_in": "r²SCAN+rVV10", "starting_structure": "a guess, made by putting other elements into another crystal's structure, with its cell estimated from like compounds, by learned potentials and a fit to DFT's volumes"}, "ground_state": {"method": "r²SCAN+rVV10", "program": "dft", "energy_above_hull_meV_per_atom": 60, "magnetic_order": "antiferromagnetic", "kind_of_order_is_decided_in_this_method": false}, "notes_on_the_results": {"notes": ["Every transition is moved up by 1.84 eV, which makes the least direct gap 4.69 eV, as in HSE06. The band gap in HSE06 is 4.04 eV, and without phonons nothing is absorbed between the two.", "The transition across r²SCAN+rVV10's least direct gap is forbidden or nearly so: its Kane energy 2|p|²/m is under 0.01 eV. The first transition at that point whose mean Kane energy is 1 eV or more lies 1.17 eV higher.", "Direct absorption that is under 1 per μm, but can still matter in a thick piece, begins at the least direct gap of 4.69 eV.", "The polarisations' onsets lie close together: their spread, from where one reaches 1 per μm to where all do, is 0.04 eV.", "Up to 12 eV, the mean ε₂, smoothed by 0.1 eV, has 5 peaks, of which the lowest in energy and the most prominent are 1.9 at 6.1 eV, 4.8 at 7.3 eV, 4.2 at 8.4 eV and 4.6 at 9.1 eV.", "The order of its spins splits polarisations that the given structure makes alike, so the spread of the onsets is unsure, and the birefringence may owe something to that order.", "The remaining notes are on the crystal's structure and ground state.", "The magnetic order is undecided, since the lowest states are too close to rank with confidence. The spins lie 7.9 Å or more apart and hardly couple, so they would be paramagnetic at all but the lowest temperatures."]}, "run_times": {"this_property": ["HSE06 single point with band energies (20 atoms, 18 k-points, bands at 4 k-points, spin-polarised): 6.8 min on 32 vCPUs (Intel Xeon).", "r²SCAN+rVV10 single point with independent-particle optics, 2 runs (20 atoms, 64 k-points, spin-polarised): 29 s (1 k-point for the optics, 72 empty bands) and 7.6 min (144 empty bands, k·p interpolation between the k-points) on 16 vCPUs (AMD EPYC).", "Together these used 5.8 vCPU-hours."]}}